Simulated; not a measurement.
{"formula": "BaZrO3", "space_group": "R-3c", "property": "point defect", "of": {"defect": "K on Ba's site"}, "method": {"name": "HSE06 supercell at one k-point, with the atoms held where r²SCAN left them after a search in PBEsol, and corrected for its size", "program": "VASP 6.6.1, with our DFT code for the band gap and the permittivities, and pydefect 0.10.1 for the correction"}, "notes": ["Charges from +1 to −1 were calculated, in a supercell of 60 atoms whose images lie 10.3 Å apart. There, at one mean-value k-point, away from Γ, VASP relaxed eight defect structures with PBEsol, and then, with r²SCAN, the best at each charge that the defect held. A relaxation stops, often at its first step in the second functional, once it is predicted to gain under 4 meV more in the first or 8 meV in the second, and that gain is counted. One that runs out of steps may have up to 50 meV left. The size correction (after Kumagai and Oba) uses a static permittivity of 53 to 54 by axis.", "This K has no valence electron left to give once the defect's charge is −1, so at +1 the further holes are on the host's atoms. Only the nearest neighbours are listed, so longer bonds may be left out.", "The remaining notes are on the crystal's structure and ground state.", "The gap in r²SCAN is typically 20 to 30% too narrow, by our tests."], "caution": "Some of these results are doubtful; see the notes after them.", "structure": {"cell": {"a": 5.947, "c": 14.564}, "sites": [["Ba", "6a", 0, 0, 0.25], ["Zr", "6b", 0, 0, 0], ["O", "18e", 0.4921, 0, 0.25]], "relaxed_in": "r²SCAN", "starting_structure": "a calculated one from the Open Quantum Materials Database"}, "values": {"host_band_gap_eV": 4.7, "stable_charges": null, "transition_levels": [{"charges": "+1/-1", "above_valence_band_eV": null, "below_conduction_band_eV": null}]}, "ground_state": {"method": "r²SCAN", "program": "our DFT code", "energy_above_hull_meV_per_atom": 0, "magnetic_order": "none"}, "notes_on_the_results": {"notes": ["VASP then ran HSE06 on three of the defect's structures and on the perfect cell, with the atoms held. Those are the states that were stable in r²SCAN or might become so, and the hybrid hasn't tested any other charge. The valence-band top is the perfect cell's highest level, moved by r²SCAN's step from its k-point to the true top, and the gap of 4.7 eV is HSE06's by our DFT code.", "The study in r²SCAN has these doubts. A hole traps itself beside it by 0.47 eV, and in the perfect crystal by 0.37 eV, so the defect hardly binds it, and the energy and levels at a charge of 0 aren't counted. The hybrid ran only on its structures, so a level beside a charge of 0 isn't settled here either.", "As the Fermi level rises through the gap, the defect's charge seems to go from +1 to −1. (+1/−1) isn't settled: at a charge of 0, the study in r²SCAN, with self-interaction taken out, traps its hole, and the hybrid binds it less than that study does, and by under 0.6 eV if at all, on a structure from that study. Whatever that state's energy, the charges +1 and −1 cross 0.29 eV above the valence-band top and 4.41 eV below the conduction-band bottom, so the acceptor level is at least that deep. The charge of +1 may not be stable at all, since the state at a charge of 0 may lie lower.", "Counting from the valence-band top, the study from r²SCAN's energies, in the same gap, has (0/−1) at 0.47 eV. That study's energy at a charge of 0 isn't plain r²SCAN's, whose self-interaction tends to spread a carrier. The trapped hole's energy is taken from its orbital, as calculated in the same structure without that carrier. Not all of that study's levels are settled.", "At a charge of −1, it has 12 O at 2.99 to 3.08 Å and 8 Zr at 3.62 Å, where Ba had 12 O at 2.93 to 3.02 Å and 8 Zr at 3.64 Å. At a charge of +1, it has 11 O at 2.64 to 3.20 Å, where Ba had 12 O at 2.93 to 3.02 Å (of which 1 O is now 3.25 Å away), and 2 O atoms have moved 0.7 to 0.9 Å off their sites, and two O have formed a bond of 1.53 Å.", "At a charge of +1, HSE06 leaves a force of 0.8 eV/Å, net of any in the perfect cell, on an atom, so that state might gain up to some tenths of an eV by relaxing. With self-interaction taken out, the study in r²SCAN traps a hole 0.47 eV from the valence-band top, at a charge of 0. Methods can differ by half an eV or more on such a carrier, even on one structure.", "These further numbers aren't settled. A state at a charge of 0 isn't counted, since a carrier is bound less than in r²SCAN with its self-interaction taken out. If it is counted, then by HSE06's own states, at +1, 0 and −1, the metastable (0/−1) lies 0.22 eV above the valence-band top.", "No starting structure put a second hole into the first one's distortion, so a state with two may lie lower than any here, which would deepen its level or add one.", "HSE06 often makes so wide a gap too narrow, by a few tenths of an eV or, in the widest, by over 2 eV, so levels may lie further from one edge or both than is given, and one just inside the true gap may be missed.", "The remaining notes are on the crystal's structure and ground state.", "The crystal's structure is within 0.1 Å of space group Pm-3m."], "on_the_method": {"known_error": "Only two deep acceptors' levels were checked, which were 0.06 and 0.13 eV deeper than measured."}}, "run_times": {"this_property": ["Our DFT code, r²SCAN single point, 2 runs (10 atoms): 6 s (4×4×4 k-mesh) and 10 s (7×7×7 k-mesh) on 4 vCPUs (AMD EPYC).", "Our DFT code, HSE06 single point (10 atoms, 50 k-points): 11 s on 16 vCPUs (AMD EPYC).", "Our DFT code, r²SCAN single point with band energies (10 atoms, 5×5×5 k-mesh, bands at 4 k-points): 7 s on 4 vCPUs (AMD EPYC).", "Our DFT code, r²SCAN DFPT Γ-point phonons, permittivity and Born charges with their ground state (10 atoms, 4×4×4 k-mesh, further k-points of its own for the field's response): 14 s on 16 vCPUs (AMD EPYC).", "pydefect, finite-size charge corrections, 18 runs: 2 to 4 s each on 4 vCPUs (AMD EPYC), summing to 45 s.", "Its runs, timed or not, include those on the perfect crystal, and the semilocal search for the defect's structures."]}}